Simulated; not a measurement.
{"formula": "LaVO4", "space_group": "I4_1/a", "property": "spin–orbit splittings at the band edges", "method": {"name": "r²SCAN with spin–orbit coupling", "program": "dft", "known_error": "In our tests on 11 semiconductors with no atom heavier than tellurium, r²SCAN's split-off energies were typically 5% under the measured ones (in Carrier and Wei, arXiv:cond-mat/0403409), while its gaps are usually too narrow, and its spin splittings have had only one test against measurement (Sakano et al., arXiv:1205.3005)."}, "notes": ["The bands, and so the gap, were made self-consistent with spin–orbit coupling, with no atom moved.", "The crystal has an inversion, which with time reversal keeps every level twofold, so no band's spins are split.", "Coordinates of k are in the reciprocal axes of the conventional cell.", "The remaining notes are on the crystal's structure and ground state.", "In our tests on thirteen oxides of pentavalent V, the gap in r²SCAN was from 13% narrower than the measured one to 30% wider, and more often wider."], "caution": "The crystal's structure or ground state is in some doubt; see the notes after the results.", "values": {"r²SCAN_gap_without_the_coupling_eV": 3.51, "r²SCAN_gap_with_the_coupling_eV": 3.51, "valence_top_at": "Γ", "conduction_bottom_at": "near k = (0, 0, 0.92)", "valence_spin_splitting_meV": 0, "valence_spin_splitting_coefficient_α_eV_Å": 0, "conduction_spin_splitting_meV": 0, "conduction_spin_splitting_coefficient_α_eV_Å": 0}, "measured": ["Measured on LaVO4 (monoclinic monazite, P21/c): band gap 3.5 eV (powder).", "Measured on LaVO4 (monoclinic monazite, P21/c): band gap 3.4 eV (powder, 300 K, diffuse reflectance)."], "structure": {"origin_choice": 2, "cell": {"a": 5.199, "c": 11.951}, "sites": [["La", "4a", 0, 0.25, 0.125], ["V", "4b", 0, 0.25, 0.625], ["O", "16f", 0.1269, 0.0022, 0.7025]], "relaxed_in": "r²SCAN", "starting_structure": "a calculated one from the Alexandria database"}, "ground_state": {"method": "r²SCAN", "program": "dft", "energy_above_hull_meV_per_atom": 18, "magnetic_order": "none"}, "notes_on_the_results": {"notes": ["Without the coupling, neither edge is a threefold level that lies clear of the other bands, so no split-off energy is given.", "The remaining notes are on the crystal's structure and ground state.", "The crystal lies 18 meV per atom above another structure of this formula, one from the Materials Project in space group I4_1/amd.", "Another structure of this formula, a measured one (COD 2300278) in space group P2_1/c, lies 8 meV per atom below the crystal."]}, "run_times": {"this_property": ["r²SCAN+SOC single point with band energies (12 atoms, 75 k-points, with a search for the band edges over many further k-points): 18 s on 16 vCPUs (AMD EPYC)."]}}